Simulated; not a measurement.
{"step": "Al(hfac)* → Al* + hfac*", "abbreviations": {"hfac": "hexafluoroacetylacetonate, C5HO2F6"}, "face": "Ir(111)", "about": "Part of a network of reactions for the thermal atomic layer deposition of Ir on itself. The slab was cut from the crystal at rev-vdW-DF2's lattice (a = 3.859 Å), and is 11.1 Å thick, with its lowest 67% of atoms held. In rev-vdW-DF2's tests of this slab with Cl, CO and an adatom, a finer k-mesh than the energies' moved an energy of adsorption by up to 0.02 eV (1.0%), a wider cell (where the site was the same) by 0.05 eV (2.3%), and more held layers by 0.06 eV (2.9%), where the percentages are of those energies' mean size.", "method": "Plane-wave PAW DFT in our DFT code. rev-vdW-DF2 made the structures and vibrations, from starts that learned potentials proposed, and r²SCAN+rVV10, optB88-vdW and RPBE are single points on those structures. optB88-vdW is close kin to rev-vdW-DF2, so their agreement shows little, and RPBE has no dispersion, so it binds large fragments too weakly. A star marks what is adsorbed. Each fragment is alone in its cell on a clean face, where a film that grows is crowded and rough. Energies are electronic, with no zero-point energy unless they say so. The slab is Ir150, with its lowest 100 atoms held, in a cell of 1.61 nm² by 30 Å, with a dipole correction. Its k-mesh is 2×2 shifted for structures and 3×3 shifted for energies, which are extrapolated from a Gaussian smearing of 0.2 eV. Each energy had a search for lower electronic states. rev-vdW-DF2's also tested for a magnet, and the other methods have spin only where it found one. Wavenumbers are with the slab held still, so by the reduced mass the stretch of a bond to one of its atoms is too low, by up to about half where that atom is much the lighter. Reactants and products are each at their lowest found, and apart, from runs that aren't among those timed here. Atoms count as bonded within 1.22 times the sum of their covalent radii plus 0.1 Å, and hollows of different stacking aren't told apart.", "search": "The learned potential PET-MAD began 32 scans, and refined the lowest, which it also tried at 24 other places. Another learned potential climbed from 32 copies of the lowest tops. DFT tried 1 of the lowest paths, and a lower one may exist. Moves between sites and conformers are taken to be faster than the step. One calculator jumped between all these structures, which is the likely cause of any warning on its trajectory's energy.", "known_errors": ["Against 15 barriers of small molecules on Ru, Rh, Ir and NiAl, derived from measurements (three are those of functionals that match molecular beams, one of them RPBE), the mean absolute error was 0.41 eV (46% of the mean size) in rev-vdW-DF2, 0.50 (55%) in r²SCAN+rVV10, 0.35 (39%) in optB88-vdW and 0.16 (18%) in RPBE. On average rev-vdW-DF2 put the 7 from the gas 0.56 eV (77%) too low, the 5 splittings on the surface 0.29 eV (31%) too low and the 3 recombinations 0.28 eV (22%) too high. In rev-vdW-DF2, 29 differences between them of over 0.2 eV (0.87 on average) were 58% off, and 86% had the right sign. So rev-vdW-DF2 missed our pass mark (0.2 eV and 25%, with differences under 50% off and 85% right in sign). RPBE met it. Trends between faces are barely tested. No measured case had a halogen, a precursor or a large ligand, or was on Mo or a silicide.", "In all 26 whole reactions that were checked against tabulated enthalpies (of metal halides, carbonyls and RuO₄), all four methods put the way from the gaseous precursor to the film too far uphill, by a mean 1.6 to 1.9 eV a molecule (47% to 57% of the mean size). Their spread doesn't show this error, and how it's shared among the steps is unknown.", "A random 162 steps were searched again on PET-MAD alone, about three times as hard and from another seed. In rev-vdW-DF2 its top was over 0.1 eV lower (about 14% of a typical barrier) in 24, and that much higher in 11. Only 10 of the lower ones were converged saddles that lead to the products, and those were at most 0.5 eV lower.", "As a test of the program alone, VASP made r²SCAN+rVV10 single points on the same structures for 1099 steps of smaller fragments without spin. Its barriers differed from our DFT code's by a mean 0.004 eV (0.6% of their mean size), and by at most 0.03."], "outcome": "The top is a saddle that was converged on DFT's forces, with a negative curvature along its mode. DFT relaxations from its two sides gave the structures before and after it. Those could stop at 0.05 eV/Å, so either may be a shelf and no true minimum.", "top_above_the_reactants_eV": {"rev-vdW-DF2": 1.53, "r²SCAN+rVV10": 1.65, "optB88-vdW": 1.6, "RPBE": 1.8, "range": "0.27 eV, 16% of their mean size (0.12 eV without RPBE)"}, "reaction_energy_eV": {"rev-vdW-DF2": 1.29, "r²SCAN+rVV10": 1.29, "optB88-vdW": 1.4, "RPBE": 1.58, "range": "0.29 eV, 21% of their mean size (0.11 eV without RPBE)", "signs": "agree"}, "rates": {"about": "By transition-state theory, at kT/h over the highest in free energy of the top and the two sides, with no tunnelling, diffusion or count of equivalent paths. Where two fragments meet, a constant is per site, and is to be multiplied by both coverages. The adsorbate's atoms vibrate harmonically on a rigid slab, with imaginary modes and those under 50 cm⁻¹ raised to that, which understates the entropy of what is loosely bound.", "°C": [200, 300, 400], "forward": {"rev-vdW-DF2_zero_point_change_to_the_top_eV": -0.04, "rev-vdW-DF2_prefactor_over_the_top_at_300_°C_per_s": "3.0e+12", "log10_rate_constant_per_s": {"rev-vdW-DF2": [-3.4, -0.6, 1.4], "r²SCAN+rVV10": [-4.7, -1.7, 0.5], "optB88-vdW": [-4.1, -1.2, 0.9], "RPBE": [-6.3, -3.0, -0.7], "range": [2.9, 2.4, 2.1], "range_without_RPBE": [1.3, 1.1, 0.9]}}, "backward": {"rev-vdW-DF2_zero_point_change_to_the_top_eV": -0.01, "rev-vdW-DF2_prefactor_over_the_top_at_300_°C_per_s": "4.9e+12", "log10_rate_constant_per_s": {"rev-vdW-DF2": [10.3, 10.7, 11.0], "r²SCAN+rVV10": [8.9, 9.6, 10.0], "optB88-vdW": [10.7, 11.0, 11.3], "RPBE": [10.4, 10.9, 11.1], "range": [1.8, 1.4, 1.3], "range_without_RPBE": [1.8, 1.4, 1.3]}}}, "in_rev-vdW-DF2": {"apart": {"Al(hfac)*": "Al to 3 Ir; O to 1 Ir; C to 1 Ir (×2)", "Al*": "Al to 3 Ir", "hfac*": "O to 1 Ir; C to 1 Ir (×3); O to 2 Ir"}, "along_the_path": {"before": {"eV_against_the_top_on_the_structures_mesh": -1.51, "parting_Al1–O2_Å": 1.89, "bonded": "Al to 3 Ir; O to 1 Ir; C to 1 Ir (×2)"}, "top": {"eV_against_the_top_on_the_structures_mesh": 0.0, "parting_Al1–O2_Å": 2.68, "bonded": "Al to 4 Ir; O to 1 Ir (×2); C to 1 Ir (×3)"}, "after": {"eV_against_the_top_on_the_structures_mesh": -0.17, "parting_Al1–O2_Å": 3.44, "bonded": "Al to 3 Ir; O to 1 Ir (×2); C to 1 Ir (×3)"}}, "at_the_top": {"bonds_to_the_slab_Å": {"Al1–Ir(s)": [2.42, 2.43, 3.04, 3.08], "O2–Ir(s)": [2.04], "C3–Ir(s)": [2.19], "C4–Ir(s)": [2.15], "C6–Ir(s)": [2.22], "O7–Ir(s)": [2.08]}, "own_bonds_Å": {"O2–C3": 1.38, "C3–C4": 1.49, "C4–C6": 1.46, "C6–O7": 1.34, "C6–C8": 1.54, "C8–F9": 1.36, "C8–F10": 1.35, "C8–F11": 1.35, "C3–C12": 1.54, "C12–F13": 1.35, "C12–F14": 1.36, "C12–F15": 1.35}, "bader_charge_e": 0.2, "bader_charges_e": {"Al1": 1.34, "O2": -0.99, "C3": 0.49, "C4": -0.08, "C6": 0.6, "O7": -0.97, "C8": 1.75, "F9": -0.63, "F10": -0.64, "F11": -0.61, "C12": 1.75, "F13": -0.64, "F14": -0.61, "F15": -0.64}, "work_function_eV": {"clean": 5.75, "with_it": 5.67}, "d_band_centre_of_the_bonded_atoms_when_clean_eV": -2.13, "largest_move_of_a_slab_atom_Å": 0.2, "wavenumbers_cm-1": "116i 56 61 62 65 68 81 113 170 185 204 215 231 244 296 298 304 378 390 447 469 480 501 513 547 568 606 650 690 728 781 799 919 967 988 1060 1077 1090 1105 1142 1175 1201 1244 1363 3055", "structure_Å": "Al1 0.00 0.00 1.98; O2 0.47 -2.64 1.97; C3 0.64 -4.00 2.08; C4 -0.65 -4.74 2.17; H5 -0.57 -5.73 2.63; C6 -1.98 -4.16 2.20; O7 -2.33 -2.87 2.08; C8 -2.97 -4.92 3.12; F9 -4.26 -4.67 2.81; F10 -2.79 -6.26 3.12; F11 -2.78 -4.48 4.39; C12 1.59 -4.32 3.24; F13 2.78 -3.70 3.11; F14 1.04 -3.89 4.41; F15 1.82 -5.65 3.37; Ir(s) 0.05 -2.36 0.00; Ir(s) -1.47 -0.04 0.04; Ir(s) 1.44 -0.05 0.03; Ir(s) -0.03 2.33 0.03; Ir(s) 1.34 -4.74 0.14; Ir(s) -1.45 -4.87 0.17; Ir(s) -2.75 -2.44 0.09"}}, "notes": ["Whatever has over nine atoms other than H is in a wider cell than the rest. Each energy is taken against its own cell's clean slab."], "run_times": ["a search for a fragment's poses with the learned potential PET-MAD (165 atoms): 1,133 s on 16 vCPUs (AMD EPYC).", "a search for a step's saddles with the learned potential PET-MAD (165 atoms): 5,522 s on 16 vCPUs (AMD EPYC).", "rev-vdW-DF2 search for a saddle and its ends in our DFT code, with the learned potential PET-MAD choosing the steps (165 atoms): 2,454 s on 16 vCPUs (Intel Xeon).", "rev-vdW-DF2 relaxation of a slab in our DFT code (150 atoms): 177 s on 16 vCPUs (AMD EPYC).", "a run of our DFT code that needed more memory, 2 runs (150 to 165 atoms): 260 to 364 s each on 16 vCPUs (AMD EPYC, Intel Xeon).", "rev-vdW-DF2 single point on a slab in our DFT code, with a search for lower electronic states, 2 runs (150 to 165 atoms): 955 to 962 s each on 32 vCPUs (AMD EPYC, Intel Xeon).", "r²SCAN+rVV10 single point on a slab in our DFT code, with a search for lower electronic states, 2 runs (150 to 165 atoms): 475 to 1,531 s each on 16 vCPUs (AMD EPYC, Intel Xeon).", "optB88-vdW single point on a slab in our DFT code, with a search for lower electronic states, 2 runs (150 to 165 atoms): 189 to 280 s each on 16 vCPUs (AMD EPYC).", "RPBE single point on a slab in our DFT code, with a search for lower electronic states, 2 runs (150 to 165 atoms): 123 to 246 s each on 16 vCPUs (AMD EPYC).", "rev-vdW-DF2 single point on a slab in our DFT code, with a search for lower electronic states (150 atoms): 111 s on 16 vCPUs (AMD EPYC).", "searches for saddles and their ends with a learned potential, and not DFT (165 atoms): 42 s on one shared H100.", "rev-vdW-DF2 force constants of an adsorbate by finite differences in our DFT code, 3 runs (165 atoms): 1,962 to 3,076 s each on 16 vCPUs (AMD EPYC, Intel Xeon)."]}